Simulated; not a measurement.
{"formula": "Nb2Se9", "space_group": "P-1", "property": "point defect", "of": {"defect": "Se vacancy", "site": ["Se", "2i", 0.2303, 0.4265, 0.0884]}, "method": {"name": "DD-RSH-CAM supercell at one k-point, with the atoms held where r²SCAN+rVV10 left them after a search in PBEsol, and corrected for its size", "program": "VASP 6.6.1, with our DFT code for the band gap and the permittivities, and pydefect 0.10.1 for the correction", "known_error": "Seven anion vacancies' levels were 0.2 eV from measured ones on average."}, "caution": "Some of these results are doubtful; see the notes after them.", "structure": {"cell": {"a": 8.213, "b": 8.351, "c": 8.464, "alpha": 98.83, "beta": 94.66, "gamma": 91.96}, "sites": [["Nb", "2i", 0.0838, 0.1375, 0.1023], ["Nb", "2i", 0.4109, 0.4022, 0.3626], ["Se", "2i", 0.0515, 0.5936, 0.7793], ["Se", "2i", 0.0759, 0.8405, 0.1747], ["Se", "2i", 0.1089, 0.2878, 0.4146], ["Se", "2i", 0.1666, 0.0258, 0.8104], ["Se", "2i", 0.2303, 0.4265, 0.0884], ["Se", "2i", 0.311, 0.6824, 0.5046], ["Se", "2i", 0.4046, 0.0954, 0.1913], ["Se", "2i", 0.4646, 0.3039, 0.6445], ["Se", "2i", 0.4734, 0.6889, 0.917]], "relaxed_in": "r²SCAN+rVV10", "starting_structure": "a calculated one from the Materials Project"}, "values": {"host_band_gap_eV": 1.64, "stable_charges": [2, 1, 0, -2], "further_charges_may_be_stable": true, "transition_levels": [{"charges": "+2/+1", "above_valence_band_eV": 0.04, "below_conduction_band_eV": 1.61}, {"charges": "+1/0", "above_valence_band_eV": 0.53, "below_conduction_band_eV": 1.12}, {"charges": "0/-2", "above_valence_band_eV": 1.32, "below_conduction_band_eV": 0.33}]}, "ground_state": {"method": "r²SCAN+rVV10", "program": "our DFT code", "energy_above_hull_meV_per_atom": 0, "magnetic_order": "none"}, "notes_on_the_results": {"notes": ["From another starting structure this defect rearranged the whole cell, so a lower form exists, its energies are upper limits, and its levels may be wrong.", "Charges from +2 to −2 were calculated, in a supercell of 66 atoms whose images lie 11.9 Å apart. There, at one mean-value k-point, away from Γ, VASP relaxed 14 defect structures with PBEsol, and then, with r²SCAN+rVV10, the best at each charge that the defect held. A relaxation stops, often at its first step in the second functional, once it is predicted to gain under 4 meV more in the first or 8 meV in the second, and that gain is counted. One that runs out of steps may have up to 50 meV left. The size correction (after Kumagai and Oba) uses a static permittivity of 7 to 22 by axis. Of three sites it is on the one that is lowest at a charge of 0, by 0.27 and 0.33 eV in PBEsol. Its other charges were started only there, and on another site its levels may differ. Of the nine sites that Se has, only three were calculated.", "VASP then ran DD-RSH-CAM on five of the defect's structures and on the perfect cell, with the atoms held. Those are the states that were stable in r²SCAN or might become so, and the hybrid hasn't tested any other charge. The valence-band top is the perfect cell's highest level, moved by r²SCAN's step from its k-point to the true top, and the gap of 1.6 eV is DD-RSH-CAM's by our DFT code. DD-RSH-CAM's share of exact exchange falls from 100% at short range to 12% at long range, which is the inverse of the crystal's electronic permittivity, and is half way between at 0.4 Å. Where a band edge is made of d levels whose shell isn't full, DD-RSH-CAM's gap can be far too wide: by 1 to 3 eV in the monoxides from MnO to NiO (Liu et al., 2020, J. Phys.: Condens. Matter 32, 015502). In our tests it is 0.7 eV too wide in TiO₂, whose shell is empty, and in LiCoO₂, whose cobalt has no moment, it is 6.5 eV where HSE06 gives 4.2.", "As the Fermi level rises through the gap, the defect's charge goes from +2 to +1, then 0, then −2. (+2/+1) lies 0.04 eV above the valence-band top and 1.61 eV below the conduction-band bottom. (+1/0) lies 0.53 eV above the valence-band top and 1.12 eV below the conduction-band bottom. (0/−2) lies 1.32 eV above the valence-band top and 0.33 eV below the conduction-band bottom. It takes more than one electron at once, but there the charge −1 lies 0.07 eV higher, so near that a negative U isn't shown.", "Counting from the valence-band top, the study from r²SCAN+rVV10's energies, in HSE06's gap of 1.5 eV, has (+2/+1) at 0.02 eV; (+1/0) at 0.44 eV; (0/−2) at 0.98 eV. That puts (+2/+1) 1.46 eV, (+1/0) 1.04 eV and (0/−2) 0.50 eV below HSE06's conduction-band bottom.", "At a charge of 0, its 2 nearest Se (at first 2.66 Å away) move by 0.5 to 0.7 Å inwards, and its 2 nearest Nb (at first 2.69 Å away) move by under 0.05 Å on average. At a charge of +1, with one unpaired electron and 63% of the atoms' spin on two Nb, its 2 nearest Se (at first 2.66 Å away) move about 0.6 Å inwards, and its 2 nearest Nb (at first 2.69 Å away) move about 0.05 Å inwards. At a charge of −2, its 2 nearest Se (at first 2.66 Å away) move by 0.2 to 0.8 Å inwards, and its 2 nearest Nb (at first 2.69 Å away) move about 0.05 Å outwards. At a charge of +2, its 2 nearest Se (at first 2.66 Å away) move about 0.6 Å inwards, and its 2 nearest Nb (at first 2.69 Å away) move about 0.05 Å inwards.", "At a charge of −1 at least one starting structure didn't settle, or rearranged the whole cell, and is left out. That near the valence-band top, and at so high a charge, (+2/+1) may not lie in the gap at all, given the error of the correction for the cell's size.", "The remark that a lower form exists rests on a run at a charge of −4, beyond the charges that were calculated here. So a further charge may be stable, but that doesn't show a lower form at any of these.", "The remaining notes are on the crystal's structure and ground state.", "At its size, the gap in r²SCAN+rVV10 is typically 20 to 40% too narrow, by our tests, and can be under half the real one."]}, "run_times": {"this_property": ["Our DFT code, r²SCAN DFPT permittivity and Born charges with their ground state (22 atoms, 48 k-points, further k-points of its own for the field's response): 2.5 min on 16 vCPUs (AMD EPYC).", "Our DFT code, RPA@r²SCAN dielectric matrix at one q-point with its ground state (22 atoms, 1 k-point, 2,382 empty bands, 100 eV screening cutoff): 64 s on 16 vCPUs (AMD EPYC).", "Our DFT code, DD-RSH-CAM single point (22 atoms, 24 k-points): 6.0 min on 32 vCPUs (AMD EPYC).", "Our DFT code, DD-RSH-CAM's screened stand-in single point with band energies (22 atoms, 24 k-points, bands at 3 k-points): 6.8 min on 32 vCPUs (AMD EPYC).", "Our DFT code, r²SCAN single point, 2 runs (22 atoms): 9 s (3×3×3 k-mesh) and 18 s (80 k-points) on 16 vCPUs (AMD EPYC).", "Our DFT code, r²SCAN single point with band energies, 4 runs (22 atoms): from 10 s (36 k-points, bands at 4 k-points) to 52 s (48 k-points, bands at 151 k-points) on 16 vCPUs (AMD EPYC), summing to 1.9 min.", "Our DFT code, HSE06 single point with band energies (22 atoms, 24 k-points, bands at 3 k-points): 6.0 min on 32 vCPUs (AMD EPYC).", "Our DFT code, r²SCAN DFPT Γ-point phonons, permittivity and Born charges with their ground state (22 atoms, 48 k-points, further k-points of its own for the field's response): 6.9 min on 16 vCPUs (AMD EPYC).", "pydefect, finite-size charge corrections, 18 runs: 2 to 4 s each on 4 vCPUs (AMD EPYC), summing to 48 s.", "Its runs, timed or not, include those on the perfect crystal, and the semilocal search for the defect's structures."]}}